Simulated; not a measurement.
{"formula": "K2NbCl6", "space_group": "P4/mnc", "property": "phonon spectrum", "method": {"name": "harmonic phonons by finite displacements in r²SCAN+rVV10", "program": "The DFT code for the forces and phonopy 4.13 for the interpolation, with our own scripts for the force constants and sums", "known_error": "In our tests of r²SCAN on magnetic insulators, mostly with a U, the highest optical frequency at Γ, without any longitudinal shift, was typically 1% from the measured one and at worst 35% (17 crystals), and the entropy, which lacks the spins' part, up to 22% too low (4)."}, "notes": ["The force constants are from frozen waves at 8 distinct wavevectors, on a superlattice that is at least 13 Å across. The softest waves were calculated again with more k-points.", "Its magnetic state has less symmetry than its space group, as has any distortion that comes with it, which can split modes, and where it makes two kinds of one named point, the softer is listed.", "The band gap in r²SCAN+rVV10 is too small for Born charges, so the LO–TO splitting is left out near Γ, and the top of each band of modes may be too low. So may the highest frequency, and any gap between the bands may be too wide or not be real.", "The sums over the modes are given whether or not the crystal survives to each temperature, and leave out anharmonicity, thermal expansion and the spins' part.", "An instability between the calculated wavevectors could be missed, as could a weak one to a uniform strain.", "The Debye temperature is that of a Debye spectrum with the same mean frequency, and can lie far from the usual one, which rests on the sound waves.", "The dispersion's lines are in the reciprocal axes of the conventional cell, and run from Γ up to the wave that doubles the primitive cell. A point with * is interpolated, which is least sure for the lowest branches, and can make a real mode imaginary. The moments make some equivalent directions unlike. Each line is only one of those, and its indices don't say which. Without the LO–TO splitting, its longitudinal modes may be too low at ζ = 0, and any interpolated point is less sure.", "The remaining notes are on the crystal's structure and ground state.", "Without a U, the gap in r²SCAN+rVV10 of a compound with moments on an open d shell can be several times too narrow.", "r²SCAN+rVV10 can choose the wrong magnetic order, or give one to a crystal that really has none."], "caution": "Some of these results are doubtful; see the notes after them.", "values": {"has_imaginary_modes": null, "highest_frequency_cm-1": 363, "optical_frequencies_at_gamma_cm-1": [10, 13, 37, 40, 47, 58, 60, 62, 62, 65, 71, 77, 82, 85, 85, 92, 94, 94, 98, 103, 106, 107, 114, 118, 118, 131, 138, 145, 156, 160, 161, 163, 163, 165, 166, 169, 170, 172, 182, 188, 246, 266, 282, 303, 312, 318, 319, 324, 325, 328, 340], "frequencies_at_zone_boundary_cm-1": {"Z": [22, 22, 24, 24, 45, 45, 46, 46, 49, 49, 65, 65, 68, 68, 75, 75, 76, 76, 92, 92, 97, 97, 105, 105, 115, 115, 122, 122, 129, 129, 154, 154, 163, 163, 164, 164, 165, 165, 174, 174, 182, 182, 228, 228, 273, 273, 310, 310, 319, 319, 324, 324, 339, 339], "X": [23, 23, 36, 36, 51, 51, 52, 52, 54, 54, 65, 65, 68, 68, 74, 74, 90, 90, 94, 94, 99, 99, 104, 104, 111, 111, 125, 125, 129, 129, 155, 155, 159, 159, 164, 164, 171, 171, 172, 172, 175, 175, 248, 248, 270, 270, 306, 306, 307, 307, 324, 324, 359, 359], "R": [32, 32, 35, 35, 39, 39, 53, 53, 54, 54, 64, 64, 76, 76, 77, 77, 82, 82, 98, 98, 101, 101, 105, 105, 113, 113, 121, 121, 127, 127, 154, 154, 159, 159, 166, 166, 167, 167, 172, 172, 177, 177, 248, 248, 272, 272, 299, 299, 307, 307, 325, 325, 363, 363], "A": [41, 41, 46, 46, 46, 46, 54, 54, 60, 60, 68, 68, 70, 70, 77, 77, 97, 97, 101, 101, 103, 103, 108, 108, 118, 118, 126, 126, 127, 127, 153, 153, 159, 159, 162, 162, 167, 167, 168, 168, 170, 170, 256, 256, 271, 271, 316, 316, 321, 321, 332, 332, 337, 337], "M": [49, 49, 51, 51, 53, 53, 55, 55, 57, 57, 61, 61, 72, 72, 75, 75, 88, 88, 94, 94, 108, 108, 108, 108, 113, 113, 127, 127, 129, 129, 155, 155, 163, 163, 163, 163, 165, 165, 168, 168, 168, 168, 256, 256, 288, 288, 306, 306, 321, 321, 331, 331, 337, 337]}, "dispersion_cm-1": {"(ζ, 0, 0)": {"ζ = 0": [0, 0, 0, 10, 13, 37, 40, 47, 58, 60, 62, 62, 65, 71, 77, 82, 85, 85, 92, 94, 94, 98, 103, 106, 107, 114, 118, 118, 131, 138, 145, 156, 160, 161, 163, 163, 165, 166, 169, 170, 172, 182, 188, 246, 266, 282, 303, 312, 318, 319, 324, 325, 328, 340], "ζ = 1/4*": [17, 21, 26, 30, 33, 40, 46, 54, 56, 62, 63, 67, 70, 70, 71, 80, 84, 92, 93, 94, 99, 100, 105, 105, 106, 118, 118, 122, 128, 135, 148, 159, 160, 160, 160, 164, 166, 169, 170, 171, 175, 180, 211, 253, 267, 276, 304, 310, 317, 319, 321, 324, 344, 346], "ζ = 1/2": [25, 25, 37, 37, 53, 53, 54, 54, 56, 56, 68, 68, 69, 69, 70, 70, 89, 89, 95, 95, 103, 103, 103, 103, 114, 114, 126, 126, 130, 130, 155, 155, 158, 158, 165, 165, 169, 169, 170, 170, 174, 174, 252, 252, 270, 270, 307, 307, 311, 311, 325, 325, 354, 354]}, "(ζ, ζ, 0)": {"ζ = 0": [0, 0, 0, 10, 13, 37, 40, 47, 58, 60, 62, 62, 65, 71, 77, 82, 85, 85, 92, 94, 94, 98, 103, 106, 107, 114, 118, 118, 131, 138, 145, 156, 160, 161, 163, 163, 165, 166, 169, 170, 172, 182, 188, 246, 266, 282, 303, 312, 318, 319, 324, 325, 328, 340], "ζ = 1/4*": [30, 34, 38, 39, 41, 44, 52, 54, 57, 59, 64, 64, 71, 71, 73, 73, 87, 92, 95, 95, 99, 102, 105, 108, 109, 114, 120, 123, 128, 134, 150, 158, 160, 161, 162, 163, 165, 168, 171, 171, 174, 177, 231, 254, 272, 273, 305, 309, 315, 319, 327, 330, 343, 345], "ζ = 1/2": [49, 49, 51, 51, 53, 53, 55, 55, 57, 57, 61, 61, 72, 72, 75, 75, 88, 88, 94, 94, 108, 108, 108, 108, 113, 113, 127, 127, 129, 129, 155, 155, 163, 163, 163, 163, 165, 165, 168, 168, 168, 168, 256, 256, 288, 288, 306, 306, 321, 321, 331, 331, 337, 337]}, "(0, 0, ζ)": {"ζ = 0": [0, 0, 0, 10, 13, 37, 40, 47, 58, 60, 62, 62, 65, 71, 77, 82, 85, 85, 92, 94, 94, 98, 103, 106, 107, 114, 118, 118, 131, 138, 145, 156, 160, 161, 163, 163, 165, 166, 169, 170, 172, 182, 188, 246, 266, 282, 303, 312, 318, 319, 324, 325, 328, 340], "ζ = 1/4*": [12, 14, 21, 22, 26, 39, 41, 48, 55, 57, 63, 65, 68, 68, 72, 80, 82, 85, 92, 93, 96, 98, 104, 106, 113, 114, 117, 120, 129, 135, 148, 158, 160, 161, 164, 165, 165, 169, 172, 173, 177, 182, 197, 244, 269, 278, 306, 312, 319, 319, 324, 325, 332, 340], "ζ = 1/2": [22, 22, 24, 24, 45, 45, 46, 46, 49, 49, 65, 65, 68, 68, 75, 75, 76, 76, 92, 92, 97, 97, 105, 105, 115, 115, 122, 122, 129, 129, 154, 154, 163, 163, 164, 164, 165, 165, 174, 174, 182, 182, 228, 228, 273, 273, 310, 310, 319, 319, 324, 324, 339, 339]}}, "density_of_states": {"bin_width_cm-1": 20, "percent_of_modes": [0, 6, 11, 12, 9, 10, 7, 6, 16, 0, 0, 1, 3, 4, 0, 7, 4, 3, 0]}, "mean_frequency_cm-1": 148, "mean_frequency_by_element_cm-1": {"K": 85, "Nb": 181, "Cl": 163}, "debye_temperature_of_the_mean_frequency_K": 284, "widest_gap_cm-1": 10, "branch_groups": [{"branches": 30, "range_cm-1": [0, 138], "kinetic_energy_percent": {"Cl": 53, "K": 38}}, {"branches": 12, "range_cm-1": [145, 182], "kinetic_energy_percent": {"Cl": 86, "Nb": 11}}, {"branches": 2, "range_cm-1": [188, 257], "kinetic_energy_percent": {"Cl": 97}}, {"branches": 2, "range_cm-1": [266, 288], "kinetic_energy_percent": {"Cl": 99}}, {"branches": 8, "range_cm-1": [298, 363], "kinetic_energy_percent": {"Cl": 72, "Nb": 28}}], "zero_point_energy_meV_per_atom": 27.5, "vibrational_free_energy_meV_per_atom": {"50 K": 26, "100 K": 20, "200 K": -5, "298 K": -40, "600 K": -193, "1000 K": -455}, "vibrational_entropy_J_per_K_mol_atoms": {"50 K": 6.9, "100 K": 16.5, "200 K": 30.3, "298 K": 39.5, "600 K": 56.4, "1000 K": 69.0}, "isochoric_heat_capacity_J_per_K_mol_atoms": {"50 K": 10.3, "100 K": 17.3, "200 K": 22.2, "298 K": 23.6, "600 K": 24.6, "1000 K": 24.8}, "isochoric_specific_heat_at_298_K_J_per_g_K": 0.553, "mean_on_site_force_constant_N_per_m": {"K": 19, "Nb": 257, "Cl": 74}, "rms_displacement_along_one_axis_at_298_K_Å": null, "rms_displacement_along_one_axis_at_0_K_Å": null, "rms_displacement_by_axis_at_298_K_Å": null}, "structure": {"cell": {"a": 6.758, "c": 10.37}, "sites": [["K", "4d", 0, 0.5, 0.25], ["Nb", "2a", 0, 0, 0], ["Cl", "4e", 0, 0, 0.2363], ["Cl", "8h", 0.1974, 0.2962, 0]], "relaxed_in": "r²SCAN+rVV10", "starting_structure": "a calculated one from the Materials Project"}, "ground_state": {"method": "r²SCAN+rVV10", "program": "dft", "energy_above_hull_meV_per_atom": 0, "magnetic_order": "ferromagnetic", "kind_of_order_is_decided_in_this_method": false}, "notes_on_the_results": {"notes": ["With so small a gap the electrons are smeared by 0.15 eV, as a metal's are, which can put some of them across it.", "The mode of 10 cm⁻¹ at Γ is within the calculation's noise of zero, and so might be imaginary.", "The zone's boundary is listed only where a wave doubles the cell. The softest mode there has 46% of its kinetic energy on Cl, 34% on K and 20% on Nb, and moves the atoms mostly perpendicular to c. K moves furthest.", "A mode at Γ or on the zone's boundary is too soft, beside the calculation's noise, to be sure of its frequency or that it's real, so the displacements are unsettled and may be far off, and the sums at 50 to 200 K are less sure than the rest.", "The forces are those of its calculated ferromagnetic order at 0 K.", "The remaining notes are on the crystal's structure and ground state.", "The magnetic order is undecided, since the lowest states are too close to rank with confidence.", "A distortion to a lower symmetry strains the crystal by up to 0.5% and shifts atoms by up to 0.01 Å, which is averaged out in the structure that is given."]}, "run_times": {"this_property": ["r²SCAN+rVV10 single point, 110 runs (spin-polarised): from 44 s (18 atoms, 128 k-points) to 12 min (36 atoms, 128 k-points) on 16 vCPUs, summing to 8.0 h.", "phonopy, phonon spectrum and thermal properties from given force constants (18 atoms): 2 s on 4 vCPUs (Intel Xeon).", "phonopy, phonon density of states from given force constants (18 atoms): 2 s on 4 vCPUs (Intel Xeon).", "phonopy, phonon dispersion from given force constants (18 atoms): 1 s on 4 vCPUs (Intel Xeon).", "Together these used 128 vCPU-hours."]}}